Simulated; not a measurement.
{"formula": "Ca2AgN", "space_group": "Cmcm", "property": "band gap", "method": {"name": "HSE06, without phonons or spin–orbit coupling", "program": "dft", "known_error": "In our tests HSE06 closed several narrow gaps, of up to 0.3 eV, and an optical one of 0.75 eV. A zero can also be false where the real crystal has a lower symmetry."}, "notes": ["The calculation keeps the crystal's symmetry, so it could miss a gap that needs orbitals or charges to order, or atoms to pair."], "caution": "The crystal's structure or ground state is in some doubt; see the notes after the results.", "structure": {"cell": {"a": 3.546, "b": 18.477, "c": 4.926}, "sites": [["Ca", "4c", 0, 0.108, 0.25], ["Ca", "4c", 0, 0.2831, 0.25], ["Ag", "4c", 0, 0.4626, 0.25], ["N", "4c", 0, 0.6939, 0.25]], "relaxed_in": "r²SCAN", "starting_structure": "a calculated one from the Open Quantum Materials Database"}, "values": {"band_gap_eV": 0.0}, "ground_state": {"method": "r²SCAN", "program": "dft", "energy_above_hull_meV_per_atom": 0, "band_gap_eV": 0.0, "magnetic_order": "none"}, "notes_on_the_results": {"notes": ["The valence and conduction bands overlap, by at least 0.30 eV.", "The remaining notes are on the crystal's structure and ground state.", "The ground state's bands, in r²SCAN, touch or overlap only slightly, and that functional can close a real gap."]}, "run_times": {"this_property": ["HSE06 single point with band energies (8 atoms, 120 k-points, bands at 10 k-points): 24 s on 16 vCPUs (AMD EPYC).", "HSE06 single point (8 atoms, 120 k-points): 18 s on 16 vCPUs (AMD EPYC).", "Together these used 11 vCPU-minutes."]}}